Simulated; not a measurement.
{"material": "amorphous Si₀.₉Mg₀.₁O₁.₉ on monolayer WS₂", "family": "amorphous insulators on monolayer channels", "design": {"channel": "WS2", "host": "Si", "guest": "Mg", "share": 0.1, "nitrogen": 0}, "what": "one periodic stack of amorphous Si₀.₉Mg₀.₁O₁.₉ and monolayer WS₂, with two interfaces", "formula": "Mg4W12H8O88S24Si40", "method": "A stack is periodic, with one perfect trigonal prismatic sheet of 12 formula units between the two faces of a film of the insulator. The film was melted and quenched alone by the learned potential PET-MAD, with every mass set to 25 u, and four hydrogens on each face, which extra anions balance (two H₂O in an oxide). Restraints kept it within 21 Å, the anions apart, and each hydrogen on an anion near its face. That potential, with D3's dispersion, laid the sheet on the film and set the stack's height. Then r²SCAN+rVV10 relaxed its atoms for up to about eight steps at Γ, and r²SCAN at one other k-point lined up the sheet and the film's middle by the potentials at their atoms. The insulator's edges are medians over 6 cells of the glass alone, which PET-MAD quenched and r²SCAN relaxed. They are from PBE0 with 1/ε∞ of exact exchange, in one snapshot of PET-MAD's zero-point and 300 K vibrations. The sheet is cut from the 2H crystal, as r²SCAN+rVV10 relaxes that. Its edges are the free sheet's in HSE06, each moved as spin–orbit coupling moves r²SCAN's. The code is our DFT code, but for the crystal, the spin–orbit shifts and the glass's ε∞, which are VASP's.", "check_against_measurements": {"summary": "This method failed its check, against 20 barriers for holes by photoemission on MoS₂ and WS₂ of one or more layers. A change of insulator was 1.31 eV off (root mean square), where 0.5 was allowed and predicting no change gives 1.28. The values were 1.0 eV off, and the worst, one each of TiO₂ and ZnO, 2.5 eV. Three changes of channel on silica were 0.95 eV off, against 0.57. Six conduction edges by internal photoemission were from 0.4 eV too low to 1.4 eV too high. These figures are from before hydrogen was tethered to the anions in the melt. The channel's gap, which the barrier for electrons subtracts, is unchecked, as are the density, the permittivity and the bonds.", "properties": {}}, "caveats": ["The barriers rest on the dipoles of the film's faces, which the potential and the assumed amount of hydrogen set, and the standard errors leave that out. The potential feels no long-range field, and nothing keeps a film unpolarised. So a stack's barriers are for the film's middle, between faces whose own can differ by 2 eV. An insulator that is grown on a sheet may meet it quite differently, and its screening of the sheet's gap isn't included.", "A stack has a gap if r²SCAN gives it over 0.3 eV at its one k-point. The others are averaged in, and the mean is unsound if they are the majority.", "By our own rule, a cell is partly crystallised if its cations' strongest Bragg peak is over half a perfect crystal's. Glassy ones have 0.15 to 0.4 of it, and some lie between.", "The hybrid's gaps of these glasses can miss those of real films by about 2 eV either way. Silica's is 9.9 eV against a measured 8.9 (Afanas'ev and Stesmans, 2000).", "The quick quench leaves defects in some films, such as molecules of water, or silicon with under four anions."], "against_photoemission": "This very pair wasn't compared. In the check's SiO₂ on monolayer WS₂, the barrier for holes is 0.97 eV above one group's measured value. In the check's SiO₂ on multilayer WS₂, the insulator's conduction edge over the channel's valence edge is 0.59 eV above one group's measured value, and the barrier for holes is 0.85 eV above one group's measured value. This design may miss by another amount.", "this_stack": {"electron_barrier_ev": 2.513, "hole_barrier_ev": 4.264, "r2scan_gap_at_one_k_point_ev": 2.482}, "mean_of_all_stacks": {"electron_barrier_ev": 2.472, "hole_barrier_ev": 4.305, "percent_with_a_gap": 100.0}, "partly_crystallised": false, "strongest_bragg_peak_of_the_cations": 0.184, "closest_pair_across_without_hydrogen": {"atoms": "S–O", "angstrom": 2.95}, "hydrogens_on_no_anion": 0, "oxygens_with_two_or_more_hydrogens": 0, "silicons_with_under_four_anions": 0, "quench_ps": 13.8, "structure_from_learned_potential": {"lattice_angstrom": [[10.97, 0.0, 0.0], [-5.485, 9.5, 0.0], [0.0, 0.0, 27.186]], "sites_fractional": [["W", 0.1709, 0.662, 0.0616], ["S", 0.8395, 0.3307, 0.0045], ["S", 0.8373, 0.3283, 0.1191], ["W", 0.3383, 0.9963, 0.0612], ["S", 0.0051, 0.6621, 0.0041], ["S", 0.0055, 0.6639, 0.1187], ["W", 0.1715, 0.1622, 0.0613], ["S", 0.8382, 0.8285, 0.0035], ["S", 0.8381, 0.8303, 0.1183], ["W", 0.3384, 0.495, 0.0619], ["S", 0.0054, 0.1633, 0.0036], ["S", 0.0041, 0.1607, 0.1187], ["W", 0.5041, 0.8288, 0.0607], ["S", 0.1714, 0.4941, 0.0053], ["S", 0.1717, 0.4963, 0.1194], ["W", 0.5048, 0.3289, 0.0616], ["S", 0.1715, 0.9953, 0.0038], ["S", 0.1713, 0.9953, 0.1186], ["W", 0.6712, 0.6623, 0.0612], ["S", 0.3384, 0.3293, 0.0041], ["S", 0.3378, 0.3284, 0.1192], ["W", 0.8385, 0.996, 0.0605], ["S", 0.5036, 0.6613, 0.0039], ["S", 0.5051, 0.664, 0.1187], ["W", 0.6713, 0.1628, 0.0609], ["S", 0.3368, 0.8287, 0.0039], ["S", 0.338, 0.8294, 0.1184], ["W", 0.8384, 0.4964, 0.0619], ["S", 0.5048, 0.1628, 0.0037], ["S", 0.5052, 0.162, 0.1187], ["W", 0.0046, 0.8289, 0.0612], ["S", 0.6718, 0.4954, 0.0041], ["S", 0.6713, 0.4964, 0.1191], ["W", 0.0048, 0.3282, 0.062], ["S", 0.6712, 0.9961, 0.003], ["S", 0.6713, 0.9955, 0.1169], ["O", 0.0242, 0.0097, 0.5434], ["O", 0.5508, 0.7605, 0.7808], ["O", 0.641, 0.7147, 0.6959], ["O", 0.2246, 0.3039, 0.3407], ["Si", 0.2034, 0.6806, 0.8555], ["O", 0.4421, 0.3179, 0.5811], ["O", 0.5476, 0.2909, 0.3376], ["O", 0.4134, 0.1285, 0.2423], ["Si", 0.2834, 0.3056, 0.3959], ["O", 0.027, 0.3871, 0.496], ["O", 0.0888, 0.9659, 0.6419], ["Si", 0.8859, 0.5329, 0.8142], ["O", 0.6161, 0.0101, 0.5463], ["O", 0.3267, 0.1851, 0.4007], ["Si", 0.883, 0.3594, 0.5231], ["O", 0.8888, 0.6805, 0.8077], ["O", 0.9682, 0.3128, 0.4034], ["O", 0.7862, 0.2102, 0.8958], ["O", 0.8508, 0.828, 0.3583], ["O", 0.2823, 0.8532, 0.8603], ["O", 0.2238, 0.8633, 0.2621], ["O", 0.0137, 0.6952, 0.4768], ["O", 0.7232, 0.0601, 0.6343], ["Si", 0.8732, 0.1596, 0.2589], ["Si", 0.1076, 0.7334, 0.4284], ["O", 0.7734, 0.4192, 0.8552], ["Si", 0.446, 0.176, 0.5676], ["Si", 0.4737, 0.6011, 0.4215], ["O", 0.7593, 0.8907, 0.515], ["O", 0.5255, 0.9603, 0.2159], ["O", 0.0385, 0.8261, 0.7267], ["O", 0.0085, 0.4333, 0.3178], ["O", 0.7535, 0.2853, 0.4835], ["O", 0.3494, 0.5185, 0.7452], ["O", 0.693, 0.5591, 0.3288], ["O", 0.3385, 0.4941, 0.5904], ["Si", 0.4374, 0.9848, 0.8433], ["O", 0.9793, 0.6504, 0.3018], ["O", 0.3528, 0.6402, 0.4233], ["O", 0.9515, 0.9158, 0.4515], ["Si", 0.7034, 0.2872, 0.7527], ["O", 0.8051, 0.4155, 0.3728], ["Si", 0.9479, 0.4937, 0.275], ["O", 0.359, 0.3727, 0.6681], ["Si", 0.0626, 0.7394, 0.2532], ["O", 0.1849, 0.3045, 0.4406], ["Si", 0.9648, 0.4406, 0.3748], ["O", 0.2716, 0.8207, 0.444], ["O", 0.0809, 0.1831, 0.7592], ["Si", 0.4096, 0.8118, 0.4296], ["O", 0.3066, 0.6397, 0.8259], ["O", 0.602, 0.8132, 0.2755], ["O", 0.2291, 0.8314, 0.6619], ["O", 0.2661, 0.6955, 0.5646], ["O", 0.3834, 0.6987, 0.649], ["O", 0.4289, 0.4512, 0.3985], ["Mg", 0.2548, 0.3195, 0.7309], ["Si", 0.9563, 0.8274, 0.7774], ["O", 0.597, 0.3984, 0.47], ["O", 0.0701, 0.5893, 0.4001], ["Si", 0.5961, 0.2512, 0.4698], ["O", 0.725, 0.2151, 0.7049], ["O", 0.4027, 0.0156, 0.7879], ["O", 0.5451, 0.2676, 0.7471], ["Si", 0.1564, 0.9226, 0.6869], ["O", 0.0414, 0.5903, 0.2271], ["O", 0.5176, 0.8498, 0.4752], ["O", 0.7173, 0.9773, 0.7267], ["Si", 0.9877, 0.9113, 0.3945], ["O", 0.0734, 0.9607, 0.8086], ["Si", 0.7046, 0.4168, 0.3286], ["O", 0.9903, 0.8135, 0.2224], ["Si", 0.726, 0.6718, 0.3709], ["Si", 0.116, 0.15, 0.3191], ["Si", 0.4473, 0.1626, 0.374], ["O", 0.0522, 0.0649, 0.3701], ["O", 0.829, 0.4488, 0.7616], ["O", 0.4788, 0.1602, 0.5112], ["O", 0.9241, 0.3175, 0.2352], ["Si", 0.0317, 0.2858, 0.4533], ["O", 0.3668, 0.0308, 0.3365], ["Si", 0.3727, 0.657, 0.5876], ["Si", 0.3591, 0.8089, 0.6838], ["O", 0.7065, 0.2018, 0.8009], ["Si", 0.1351, 0.1306, 0.8039], ["O", 0.5291, 0.7439, 0.5646], ["O", 0.5529, 0.9359, 0.85], ["O", 0.3084, 0.2038, 0.7891], ["O", 0.4942, 0.9639, 0.6854], ["O", 0.2806, 0.0412, 0.5764], ["O", 0.7258, 0.0843, 0.2916], ["Si", 0.934, 0.6582, 0.5295], ["O", 0.0218, 0.7714, 0.5696], ["O", 0.837, 0.2535, 0.5695], ["O", 0.0496, 0.5872, 0.8288], ["O", 0.8252, 0.8494, 0.7684], ["O", 0.9341, 0.1309, 0.476], ["O", 0.5963, 0.7048, 0.3809], ["Si", 0.6046, 0.8688, 0.5244], ["O", 0.7997, 0.0392, 0.2154], ["O", 0.0022, 0.161, 0.2853], ["Si", 0.6734, 0.5667, 0.4738], ["O", 0.2893, 0.0628, 0.7105], ["Si", 0.3804, 0.6587, 0.7733], ["Si", 0.3004, 0.026, 0.2824], ["O", 0.3218, 0.7404, 0.7377], ["O", 0.552, 0.611, 0.4733], ["O", 0.1859, 0.0778, 0.2873], ["O", 0.5444, 0.1626, 0.4191], ["Si", 0.6664, 0.053, 0.6891], ["O", 0.774, 0.4088, 0.2766], ["O", 0.7607, 0.6248, 0.4225], ["O", 0.1303, 0.1904, 0.8583], ["Mg", 0.612, 0.8701, 0.3426], ["Si", 0.389, 0.136, 0.7589], ["O", 0.49, 0.8948, 0.3823], ["O", 0.5229, 0.1432, 0.8701], ["O", 0.0809, 0.8364, 0.3922], ["O", 0.1837, 0.6283, 0.9121], ["O", 0.9045, 0.503, 0.5451], ["Si", 0.3293, 0.3494, 0.6099], ["Si", 0.6496, 0.954, 0.2472], ["O", 0.7762, 0.6354, 0.5196], ["Si", 0.1315, 0.0478, 0.5889], ["Si", 0.6841, 0.8193, 0.7405], ["Mg", 0.4588, 0.5739, 0.6826], ["O", 0.5665, 0.1699, 0.6007], ["Si", 0.9192, 0.9876, 0.4978], ["Si", 0.694, 0.2442, 0.8573], ["Mg", 0.2059, 0.8199, 0.5839], ["O", 0.1782, 0.2109, 0.5998], ["Si", 0.6876, 0.1272, 0.5877], ["H", 0.4325, 0.8814, 0.2217], ["H", 0.8891, 0.7657, 0.2217], ["H", 0.8918, 0.3173, 0.2018], ["H", 0.4765, 0.0989, 0.2292], ["H", 0.1251, 0.529, 0.9177], ["H", 0.7431, 0.1115, 0.9038], ["H", 0.5598, 0.8706, 0.8274], ["H", 0.0537, 0.2084, 0.8628]]}, "structure_after_r2scan": {"lattice_angstrom": [[10.97, 0.0, 0.0], [-5.485, 9.5, 0.0], [0.0, 0.0, 27.186]], "sites_fractional": [["W", 0.1708, 0.6578, 0.0613], ["S", 0.8394, 0.3264, 0.0046], ["S", 0.8373, 0.324, 0.1195], ["W", 0.3381, 0.9915, 0.0613], ["S", 0.0039, 0.6576, 0.0037], ["S", 0.0053, 0.6598, 0.1189], ["W", 0.1718, 0.1581, 0.0614], ["S", 0.8379, 0.8242, 0.0032], ["S", 0.8379, 0.8253, 0.1188], ["W", 0.3384, 0.4908, 0.0617], ["S", 0.0055, 0.1591, 0.0035], ["S", 0.0046, 0.1564, 0.1191], ["W", 0.5038, 0.8241, 0.0605], ["S", 0.1708, 0.4892, 0.0048], ["S", 0.1719, 0.4918, 0.1196], ["W", 0.5048, 0.3246, 0.0616], ["S", 0.1717, 0.9918, 0.0034], ["S", 0.1715, 0.9913, 0.1191], ["W", 0.6712, 0.6582, 0.0612], ["S", 0.3386, 0.3248, 0.0037], ["S", 0.3381, 0.3241, 0.1195], ["W", 0.8382, 0.9914, 0.0607], ["S", 0.5039, 0.6567, 0.0034], ["S", 0.5051, 0.6591, 0.119], ["W", 0.6709, 0.1579, 0.0611], ["S", 0.3368, 0.8246, 0.0034], ["S", 0.3377, 0.8242, 0.1188], ["W", 0.8383, 0.4924, 0.062], ["S", 0.5047, 0.1584, 0.0035], ["S", 0.5048, 0.1577, 0.1191], ["W", 0.0048, 0.8251, 0.0611], ["S", 0.6718, 0.4912, 0.0039], ["S", 0.671, 0.4922, 0.1194], ["W", 0.0049, 0.324, 0.0621], ["S", 0.6711, 0.9918, 0.0028], ["S", 0.6705, 0.9899, 0.1173], ["O", 0.0285, 0.009, 0.541], ["O", 0.5485, 0.7635, 0.7822], ["O", 0.6342, 0.7217, 0.696], ["O", 0.2263, 0.3014, 0.3416], ["Si", 0.1979, 0.6841, 0.8553], ["O", 0.4419, 0.3213, 0.5831], ["O", 0.5474, 0.2862, 0.3383], ["O", 0.4055, 0.1212, 0.2447], ["Si", 0.2868, 0.3057, 0.3966], ["O", 0.0296, 0.3851, 0.4971], ["O", 0.0868, 0.9668, 0.6407], ["Si", 0.8816, 0.5364, 0.8139], ["O", 0.6102, 0.0085, 0.549], ["O", 0.3273, 0.1834, 0.4016], ["Si", 0.885, 0.3595, 0.5231], ["O", 0.8866, 0.6851, 0.8074], ["O", 0.9714, 0.3145, 0.4041], ["O", 0.7751, 0.2124, 0.8958], ["O", 0.8551, 0.8257, 0.3547], ["O", 0.2751, 0.8569, 0.8588], ["O", 0.22, 0.8542, 0.266], ["O", 0.0285, 0.7009, 0.4766], ["O", 0.7251, 0.0641, 0.6357], ["Si", 0.8777, 0.1599, 0.259], ["Si", 0.1149, 0.7366, 0.4264], ["O", 0.7675, 0.4237, 0.8544], ["Si", 0.4482, 0.1812, 0.5689], ["Si", 0.4819, 0.6043, 0.4186], ["O", 0.7605, 0.8966, 0.5179], ["O", 0.5281, 0.9635, 0.218], ["O", 0.0365, 0.8304, 0.7264], ["O", 0.0097, 0.427, 0.3178], ["O", 0.7557, 0.2845, 0.4836], ["O", 0.347, 0.5226, 0.7458], ["O", 0.6934, 0.5526, 0.3256], ["O", 0.3345, 0.4944, 0.5907], ["Si", 0.4303, 0.9893, 0.8426], ["O", 0.9745, 0.6386, 0.3028], ["O", 0.3635, 0.6467, 0.4206], ["O", 0.9376, 0.9055, 0.4505], ["Si", 0.6991, 0.2918, 0.7525], ["O", 0.8061, 0.4117, 0.3722], ["Si", 0.9474, 0.4845, 0.2742], ["O", 0.3503, 0.3725, 0.6688], ["Si", 0.0593, 0.7319, 0.2551], ["O", 0.1895, 0.3074, 0.4414], ["Si", 0.9669, 0.4399, 0.3742], ["O", 0.2809, 0.8262, 0.4386], ["O", 0.0747, 0.1863, 0.761], ["Si", 0.4212, 0.8179, 0.4279], ["O", 0.3028, 0.6443, 0.8261], ["O", 0.6109, 0.8143, 0.2744], ["O", 0.2269, 0.8334, 0.6619], ["O", 0.2667, 0.6984, 0.5635], ["O", 0.3792, 0.7005, 0.6488], ["O", 0.4329, 0.4506, 0.3985], ["Mg", 0.2465, 0.3236, 0.732], ["Si", 0.954, 0.8318, 0.7772], ["O", 0.6039, 0.403, 0.4694], ["O", 0.0724, 0.5904, 0.3987], ["Si", 0.5993, 0.254, 0.4704], ["O", 0.7217, 0.2194, 0.7048], ["O", 0.3982, 0.0191, 0.7865], ["O", 0.5411, 0.2724, 0.7458], ["Si", 0.1543, 0.9251, 0.6863], ["O", 0.042, 0.5866, 0.2277], ["O", 0.5177, 0.852, 0.4766], ["O", 0.7121, 0.9825, 0.729], ["Si", 0.9845, 0.9089, 0.3941], ["O", 0.0699, 0.9642, 0.8088], ["Si", 0.7047, 0.41, 0.3277], ["O", 0.9886, 0.8093, 0.2257], ["Si", 0.7302, 0.6684, 0.3667], ["Si", 0.1151, 0.1472, 0.3209], ["Si", 0.4476, 0.1591, 0.3752], ["O", 0.0463, 0.0656, 0.3724], ["O", 0.8251, 0.4532, 0.761], ["O", 0.4824, 0.1679, 0.5126], ["O", 0.9288, 0.3181, 0.2353], ["Si", 0.035, 0.2861, 0.4536], ["O", 0.3665, 0.0246, 0.339], ["Si", 0.3707, 0.6581, 0.5876], ["Si", 0.3572, 0.8117, 0.6838], ["O", 0.7002, 0.206, 0.8006], ["Si", 0.1328, 0.1343, 0.8046], ["O", 0.5281, 0.7425, 0.5651], ["O", 0.5467, 0.9419, 0.8504], ["O", 0.3047, 0.2075, 0.7877], ["O", 0.4921, 0.9671, 0.6842], ["O", 0.2832, 0.0448, 0.5769], ["O", 0.7314, 0.0835, 0.2924], ["Si", 0.9418, 0.6615, 0.5279], ["O", 0.0253, 0.7729, 0.5691], ["O", 0.8371, 0.2541, 0.5698], ["O", 0.045, 0.589, 0.828], ["O", 0.8228, 0.8531, 0.7676], ["O", 0.937, 0.1297, 0.4748], ["O", 0.6015, 0.7021, 0.3767], ["Si", 0.6036, 0.8702, 0.5259], ["O", 0.8036, 0.0423, 0.2151], ["O", 0.0065, 0.1611, 0.2854], ["Si", 0.6828, 0.5718, 0.4706], ["O", 0.2869, 0.0669, 0.709], ["Si", 0.3783, 0.663, 0.774], ["Si", 0.2961, 0.0171, 0.2853], ["O", 0.3213, 0.7452, 0.7378], ["O", 0.5644, 0.6201, 0.4699], ["O", 0.1805, 0.0669, 0.2917], ["O", 0.5446, 0.1616, 0.4207], ["Si", 0.6641, 0.057, 0.6899], ["O", 0.7728, 0.3972, 0.2762], ["O", 0.7668, 0.6226, 0.4184], ["O", 0.14, 0.1972, 0.8593], ["Mg", 0.6298, 0.8782, 0.3411], ["Si", 0.3855, 0.1401, 0.7577], ["O", 0.5131, 0.9054, 0.383], ["O", 0.5141, 0.1485, 0.8686], ["O", 0.0829, 0.8397, 0.3922], ["O", 0.1793, 0.6338, 0.9118], ["O", 0.907, 0.5047, 0.5438], ["Si", 0.3253, 0.35, 0.6104], ["Si", 0.6541, 0.955, 0.2467], ["O", 0.7873, 0.6433, 0.5158], ["Si", 0.1315, 0.0486, 0.5878], ["Si", 0.6801, 0.8241, 0.7413], ["Mg", 0.4548, 0.5749, 0.683], ["O", 0.5689, 0.1753, 0.6019], ["Si", 0.9176, 0.9854, 0.4972], ["Si", 0.6859, 0.2485, 0.8569], ["Mg", 0.2099, 0.8247, 0.5837], ["O", 0.1759, 0.2114, 0.5983], ["Si", 0.6878, 0.1294, 0.589], ["H", 0.436, 0.8806, 0.2207], ["H", 0.8882, 0.76, 0.2212], ["H", 0.8984, 0.3183, 0.2014], ["H", 0.4709, 0.0957, 0.2308], ["H", 0.1224, 0.5347, 0.9183], ["H", 0.7292, 0.1137, 0.9043], ["H", 0.5544, 0.8746, 0.8291], ["H", 0.057, 0.1953, 0.8715]]}, "definitions": "The barrier for holes is the channel's valence edge less the insulator's, and that for electrons is the insulator's conduction edge less the channel's. By our own rule, the glass's valence edge passes over one filled level for every 20 anions, which in oxides usually puts it 0.2 to 0.7 eV under the highest, and with nitrogen can put it further. Its conduction edge passes over up to as many empty levels that are spread over fewer than ten atoms.", "run_times": ["r²SCAN and HSE06 on the channel in our DFT code, 2 runs (3 to 12 atoms): 22 to 28 s each on 16 vCPUs (AMD EPYC, Intel Xeon).", "melt, quench and vibrations of the glass with PET-MAD, 6 runs (116 atoms): 1,085 to 1,237 s each on 4 vCPUs (Intel Xeon).", "r²SCAN relaxation of the glass in our DFT code, 6 runs (116 atoms): 180 to 485 s each on 16 vCPUs (AMD EPYC, Intel Xeon).", "levels of the glass in our DFT code, once with HSE06 and twice with dielectric-dependent PBE0, 6 runs (116 atoms): 208 to 313 s each on 16 vCPUs (AMD EPYC).", "melt and quench of the film with PET-MAD, 16 runs (140 atoms): 2,086 to 3,187 s each on 4 vCPUs (AMD EPYC).", "relaxation of the sheet on the film with PET-MAD and D3, 16 runs (176 atoms): 417 to 777 s each on 4 vCPUs (AMD EPYC).", "r²SCAN+rVV10 relaxation of the stack in our DFT code, 16 runs (176 atoms): 68 to 147 s each on 16 vCPUs (AMD EPYC, Intel Xeon)."]}